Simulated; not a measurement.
{"formula": "HgS", "space_group": "P3_221", "property": "Seebeck coefficient against doping and temperature", "of": {"carriers": "electrons"}, "method": {"name": "Boltzmann equation at a constant relaxation time, on r²SCAN's bands with spin–orbit coupling and without rVV10", "program": "The DFT code and BoltzTraP2 26.3.1", "known_error": "In our only tests with gaps over 1 eV in r²SCAN, on three oxides and TiCoSb, whose gaps reach 2.2 eV, it fell short of all 14 measured coefficients, typically by a third. Our checks add no k-points between the lines that a note describes, so a value can occasionally be off by several times what they show, above all where many bands cross near an edge, as in a supercell."}, "notes": ["Each mass is that of one parabolic band with as many electrons and the same conductivity or Seebeck coefficient.", "The values without an axis are for grains of all orientations side by side.", "While one sign of carrier conducts, the coefficient depends on how the relaxation time changes with energy, and not on its length. The second set of values has scattering in proportion to the density of states, which in doped crystals missed measurements by more, nearly always falling short, and sometimes had the wrong sign.", "Doping only moves the Fermi level in the static crystal's bands, which is crude at 10²¹ per cm³. Phonon drag and polarons are left out, and whether the crystal can be so doped or so heated isn't calculated.", "The remaining notes are on the crystal's structure and ground state.", "The gap in r²SCAN+rVV10 is typically 20 to 30% too narrow, by our tests."], "structure": {"cell": {"a": 4.161, "c": 9.533}, "sites": [["Hg", "3a", 0.277, 0, "2/3"], ["S", "3b", 0.5075, 0, "1/6"]], "relaxed_in": "r²SCAN+rVV10", "starting_structure": "a measured one from the Crystallography Open Database"}, "values": {"net_doping_per_cm3": [1e+18, 1e+19, 1e+20, 1e+21], "seebeck_coefficient_microvolt_per_K": {"300 K": [-428, -234, -74, -33], "600 K": [-514, -318, -140, -65], "900 K": [-578, -382, -201, -92]}, "seebeck_coefficient_with_scattering_by_density_of_states_microvolt_per_K": {"300 K": [-396, -204, -57, -11], "600 K": [-474, -278, -96, -13], "900 K": [-516, -318, -128, -15]}, "seebeck_coefficient_by_axis_microvolt_per_K": {"a": {"300 K": [-433, -239, -77, -33], "600 K": [-519, -322, -143, -66], "900 K": [-582, -386, -203, -97]}, "c": {"300 K": [-423, -229, -70, -34], "600 K": [-508, -312, -137, -63], "900 K": [-574, -377, -198, -87]}}, "conductivity_over_relaxation_time_1e18_per_ohm_m_s": {"300 K": [0.051, 0.52, 5.6, 58], "600 K": [0.054, 0.55, 5.7, 56], "900 K": [0.056, 0.56, 5.7, 53]}, "conductivity_over_relaxation_time_by_axis_1e18_per_ohm_m_s": {"a": {"300 K": [0.04, 0.4, 4.6, 48], "600 K": [0.043, 0.44, 4.7, 47], "900 K": [0.046, 0.46, 4.7, 45]}, "c": {"300 K": [0.075, 0.76, 7.7, 80], "600 K": [0.076, 0.76, 7.6, 76], "900 K": [0.076, 0.76, 7.6, 71]}}, "undoped_seebeck_coefficient_microvolt_per_K": {"900 K": -564}, "undoped_seebeck_coefficient_with_scattering_by_density_of_states_microvolt_per_K": {"900 K": -921}, "undoped_seebeck_coefficient_by_axis_microvolt_per_K": {"a": {"900 K": -386}, "c": {"900 K": -836}}, "undoped_conductivity_over_relaxation_time_1e18_per_ohm_m_s": {"900 K": 0.00036}, "undoped_conductivity_over_relaxation_time_by_axis_1e18_per_ohm_m_s": {"a": {"900 K": 0.00033}, "c": {"900 K": 0.00042}}, "undoped_carriers_of_each_sign_per_cm3": {"900 K": 5100000000000000.0}, "fermi_level_above_the_conduction_band_bottom_eV": {"300 K": [-0.06, 0.0, 0.13, 0.49], "600 K": [-0.18, -0.05, 0.12, 0.48], "900 K": [-0.32, -0.13, 0.09, 0.46]}, "conductivity_mass_in_electron_masses": {"300 K": [0.55, 0.54, 0.5, 0.48], "600 K": [0.52, 0.52, 0.5, 0.5], "900 K": [0.51, 0.5, 0.5, 0.53]}, "seebeck_mass_in_electron_masses": {"300 K": [0.6, 0.59, 0.55, 1.1], "600 K": [0.59, 0.59, 0.6, 1.1], "900 K": [0.64, 0.65, 0.69, 1.1]}, "highest_power_factor_over_relaxation_time_1e10_W_per_m_K2_s": {"300 K": 7.2, "600 K": 24, "900 K": 46}, "doping_at_that_power_factor_per_cm3": {"300 K": 6e+20, "600 K": 8e+20, "900 K": 9e+20}, "seebeck_coefficient_at_that_power_factor_microvolt_per_K": {"300 K": -44, "600 K": -74, "900 K": -97}, "with_a_coefficient_of_at_least_100_microvolt_per_K": {"highest_power_factor_over_relaxation_time_1e10_W_per_m_K2_s": {"300 K": 3.6, "600 K": 15, "900 K": 46}, "doping_at_that_power_factor_per_cm3": {"300 K": 4e+19, "600 K": 3e+20, "900 K": 8e+20}, "seebeck_coefficient_at_that_power_factor_microvolt_per_K": {"300 K": -137, "600 K": -101, "900 K": -100}}, "gap_of_these_bands_eV": 1.64}, "ground_state": {"method": "r²SCAN+rVV10", "program": "dft", "energy_above_hull_meV_per_atom": 0, "magnetic_order": "none"}, "notes_on_the_results": {"notes": ["The bands have a gap of 1.64 eV, against a gap of 1.66 eV without spin–orbit coupling.", "Within 0.3 eV of their bottom, the conduction bands have minima at Γ (one valley) and at M (3 valleys, 0.30 eV higher). Valleys with a barrier of under 15 meV between them count as one. Where two bands cross, the interpolation can make the crossing look like a valley.", "The sums count the calculated bands' states within 1.2 eV of the band edges, with BoltzTraP2's limit on the Fermi function's argument (fd._FD_XMAX) set to 60. For the second set, our script finds the mean squared velocity at each energy in bins of 0.005 meV, on up to eight randomly shifted k-meshes.", "BoltzTraP2 interpolated the bands from 318 k-points that symmetry leaves distinct, and misses further points near the edges by about 1 meV. The crystal's lattice planes lie up to 9.5 Å apart, so each k-point near a band edge was put on a line of 16 across the zone, at right angles to those planes. As a check, the sums were repeated with lines of half as many, and with a Fourier series that is smoother from one line to the next, each time with other random shifts. That changes the given tables of Seebeck coefficients and conductivities by 3% or less, with a coefficient's size taken as at least 86 μV/K and at most 500.", "The undoped values hang on the gap, and the coefficient above all on the assumption that electrons and holes have the same relaxation time. At 900 K they hold only for a perfect crystal, since a real one's defects can outnumber so few carriers. At 300 and 600 K so few carriers cross the gap that they aren't given.", "The highest power factor is sought among the dopings of 10¹⁷ to 10²¹ per cm³ that give the coefficient the carriers' own sign, and leave the Fermi level within 0.5 eV of the gap. At 300, 600 and 900 K its coefficient is under 100 μV/K in size, so the carriers' own conduction of heat would leave a poor thermoelectric."]}, "run_times": {"this_property": ["r²SCAN single point, 2 runs (6 atoms): 4 s (72 k-points) and 8 s (300 k-points) on 4 vCPUs (Intel Xeon).", "r²SCAN single point with band energies, 3 runs (6 atoms, 72 k-points): from 7 s (bands at 12 k-points) to 16 s (bands at 69 k-points) on 4 vCPUs (Intel Xeon), summing to 32 s.", "r²SCAN+SOC single point with band energies, 2 runs (6 atoms, 72 k-points): 26 s (bands at 40 k-points) and 30 s (bands at 82 k-points) on 16 vCPUs.", "r²SCAN+SOC single point with band energies, 2 runs (6 atoms, 72 k-points): 43 s (bands at 18 k-points) and 2.6 min (bands at 212 k-points) on 4 vCPUs (Intel Xeon).", "BoltzTraP2, band interpolation and Boltzmann transport, 3 runs (6 atoms, 12 bands): from 18 s to 22 s (both of those: 318 irreducible k-points) on 4 vCPUs (AMD EPYC), summing to 60 s.", "BoltzTraP2, band interpolation and search for valleys (6 atoms, 12 bands, 112 irreducible k-points): 5 s on 4 vCPUs (AMD EPYC).", "Together these used 35 vCPU-minutes."]}}